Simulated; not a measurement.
{"formula": "TiP2O6F2", "space_group": "P-3m1", "property": "Seebeck coefficient against doping and temperature", "of": {"carriers": "electrons"}, "method": {"name": "Boltzmann equation at a constant relaxation time, on HSE06's bands with spin–orbit coupling, as our own script fitted them to its levels and r²SCAN's", "program": "The DFT code and BoltzTraP2 26.3.1", "known_error": "In our only tests with gaps over 1 eV in r²SCAN, on three oxides and TiCoSb, whose gaps reach 2.2 eV, it fell short of all 14 measured coefficients, typically by a third."}, "notes": ["BoltzTraP2 interpolated the bands from 54 k-points that symmetry leaves distinct, and misses further points near the edges by about 1 meV.", "Each mass is that of one parabolic band with as many electrons and the same conductivity or Seebeck coefficient.", "While one sign of carrier conducts, the coefficient depends on how the relaxation time changes with energy, and not on its length. The second set of values has scattering in proportion to the density of states, which in doped crystals missed measurements by more, nearly always falling short, and sometimes had the wrong sign.", "Doping only moves the Fermi level in the static crystal's bands, which is crude at 10²¹ per cm³. Phonon drag and polarons are left out, and whether the crystal can be so doped or so heated isn't calculated.", "The remaining notes are on the crystal's structure and ground state.", "The gap in r²SCAN+rVV10 is typically 20 to 30% too narrow, by our tests."], "caution": "Some of these results are doubtful; see the notes after them.", "values": {"net_doping_per_cm3": [1e+18, 1e+19, 1e+20, 1e+21], "seebeck_coefficient_microvolt_per_K": {"300 K": [-606, -408, -215, -63], "600 K": [-706, -508, -313, -154], "900 K": [-785, -587, -391, -214]}, "seebeck_coefficient_with_scattering_by_density_of_states_microvolt_per_K": {"300 K": [-554, -357, -175, -20], "600 K": [-641, -443, -248, -68], "900 K": [-699, -501, -304, -120]}, "seebeck_coefficient_by_axis_microvolt_per_K": {"a": {"300 K": [-607, -409, -216, -63], "600 K": [-707, -509, -314, -155], "900 K": [-786, -588, -392, -215]}, "c": {"300 K": [-543, -345, -151, -14], "600 K": [-625, -427, -232, -72], "900 K": [-692, -494, -298, -123]}}, "conductivity_over_relaxation_time_1e18_per_ohm_m_s": {"300 K": [0.017, 0.17, 1.7, 13], "600 K": [0.014, 0.14, 1.4, 12], "900 K": [0.011, 0.11, 1.1, 10]}, "conductivity_over_relaxation_time_by_axis_1e18_per_ohm_m_s": {"a": {"300 K": [0.025, 0.25, 2.5, 19], "600 K": [0.021, 0.21, 2.1, 17], "900 K": [0.017, 0.17, 1.7, 15]}, "c": {"300 K": [0.0011, 0.01, 0.086, 0.25], "600 K": [0.00049, 0.0049, 0.044, 0.22], "900 K": [0.00027, 0.0026, 0.025, 0.16]}}, "fermi_level_above_the_conduction_band_bottom_eV": {"300 K": [-0.12, -0.06, 0.01, 0.14], "600 K": [-0.3, -0.18, -0.05, 0.1], "900 K": [-0.51, -0.33, -0.15, 0.05]}, "conductivity_mass_in_electron_masses": {"300 K": [1.6, 1.6, 1.7, 2.2], "600 K": [2.0, 2.0, 2.0, 2.4], "900 K": [2.5, 2.5, 2.5, 2.8]}, "seebeck_mass_in_electron_masses": {"300 K": [2.4, 2.4, 2.4, 2.1], "600 K": [2.6, 2.6, 2.6, 3.2], "900 K": [3.2, 3.2, 3.2, 3.6]}, "highest_power_factor_over_relaxation_time_1e10_W_per_m_K2_s": {"300 K": 8.5, "600 K": 28, "900 K": 47}, "doping_at_that_power_factor_per_cm3": {"300 K": 2e+20, "600 K": 1e+21, "900 K": 1e+21}, "seebeck_coefficient_at_that_power_factor_microvolt_per_K": {"300 K": -164, "600 K": -154, "900 K": -214}, "gap_of_these_bands_eV": 4.08}, "structure": {"cell": {"a": 5.239, "c": 5.78}, "sites": [["Ti", "1a", 0, 0, 0], ["P", "2d", "1/3", "2/3", 0.2616], ["O", "6i", 0.173, 0.827, 0.1934], ["F", "2d", "1/3", "2/3", 0.5293]], "relaxed_in": "r²SCAN+rVV10", "starting_structure": "a calculated one, made by putting other elements into a structure from the Materials Project or the Crystallography Open Database and relaxing it with the learned potential PET-OMat"}, "ground_state": {"method": "r²SCAN+rVV10", "program": "dft", "energy_above_hull_meV_per_atom": 0, "magnetic_order": "none"}, "notes_on_the_results": {"notes": ["The bands are r²SCAN's, corrected by a fit to HSE06's own levels at 48 k-points. Near the edges the fit misses a point that is left out of it by about 1 meV, on average.", "The bands have a gap of 4.08 eV, against a gap of 2.80 eV in r²SCAN with spin–orbit coupling.", "Within 0.3 eV of their bottom, the conduction bands have minima at Γ (one valley) and at L (3 valleys, 0.23 eV higher). Valleys with a barrier of under 15 meV between them count as one.", "The values without an axis are for grains of all orientations side by side. It can conduct under 5% as well along c as it does at best, so the coefficient there is of little use.", "The highest power factor is sought among the dopings of 10¹⁷ to 10²¹ per cm³ that give the coefficient the carriers' own sign, and leave the Fermi level within 0.5 eV of the gap. At 600 and 900 K it is still rising at one of those limits."]}, "run_times": {"this_property": ["r²SCAN single point, 2 runs (11 atoms): 7 s (100 k-points) and 10 s (336 k-points) on 4 vCPUs (Intel Xeon).", "r²SCAN single point with band energies, 2 runs (11 atoms, 100 k-points): 6 s (bands at 4 k-points) and 12 s (bands at 78 k-points) on 4 vCPUs (Intel Xeon).", "r²SCAN+SOC single point with band energies, 3 runs (11 atoms, 100 k-points): from 7 s (bands at 12 k-points) to 12 s (bands at 32 k-points) on 16 vCPUs (Intel Xeon), summing to 30 s.", "Gaussian-process model of a hybrid's correction to the bands, 3 runs: 1 s each on 4 vCPUs (AMD EPYC), summing to 3 s.", "HSE06+SOC single point with band energies, 2 runs (11 atoms, 48 k-points, light settings): 2.2 min (bands at 20 k-points) and 2.2 min (bands at 16 k-points) on 16 vCPUs (Intel Xeon).", "BoltzTraP2, band interpolation and Boltzmann transport (11 atoms, 7 bands, 54 irreducible k-points): 7 s on 4 vCPUs (AMD EPYC).", "BoltzTraP2, band interpolation and search for valleys (11 atoms, 7 bands, 54 irreducible k-points): 3 s on 4 vCPUs (AMD EPYC).", "Together these used 82 vCPU-minutes."]}}